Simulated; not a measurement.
{"formula": "La4SiBiTe2", "space_group": "P2/m", "property": "Bader charges", "method": {"name": "r²SCAN+rVV10, with Bader's analysis of the density", "program": "our DFT code", "known_error": "In our tests on over 100 crystals, our DFT code's and VASP's mean charges of an element differed by 0.01 e in the median, and by about 0.3 e at most, in perchlorates, where our DFT code's match a calculation with all the electrons."}, "notes": ["A Bader charge is not an oxidation state: in a salt it's usually smaller, and in an alloy it also counts how the atoms share the space.", "Our own script averages the atoms' charges, and gives any maximum of the density on a bond between two like atoms of a non-metal or metalloid to those atoms.", "Electrons between the atoms, as in an electride, count as an atom's unless the density has a maximum there.", "The values leave out spin–orbit coupling."], "structure": {"cell": {"a": 7.922, "b": 4.551, "c": 7.934, "beta": 109.25}, "sites": [["La", "2m", 0.2367, 0, 0.7595], ["La", "2n", 0.23, 0.5, 0.2314], ["Si", "1a", 0, 0, 0], ["Bi", "1f", 0, 0.5, 0.5], ["Te", "1e", 0.5, 0.5, 0], ["Te", "1g", 0.5, 0, 0.5]], "relaxed_in": "r²SCAN+rVV10", "starting_structure": "a calculated one from the Alexandria database"}, "values": {"mean_charges_e": {"La": 1.56, "Si": -1.94, "Bi": -1.58, "Te": -1.35}, "mean_basin_volumes_Å3": {"La": 24.6, "Si": 38.9, "Bi": 44.5, "Te": 44.0}}, "ground_state": {"method": "r²SCAN+rVV10", "program": "our DFT code", "energy_above_hull_meV_per_atom": 19, "magnetic_order": "none"}, "run_times": {"this_property": ["Our DFT code, r²SCAN+rVV10 single point with Bader charges (8 atoms, 336 k-points): 18 s on 16 vCPUs (AMD EPYC)."]}}